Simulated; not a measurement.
{"formula": "PbTiO3", "space_group": "P4mm", "property": "relaxed structure and ground state", "method": {"name": "vdW-DF2", "program": "VASP 6.6.1", "in_general": "The crystal is relaxed with density functional theory in VASP, a plane-wave PAW code, using vdW-DF2, a nonlocal van der Waals functional, with spin. DFT starts from a learned potential's guess (PET-MAD or PET-OMat) where that lies near the starting structure, and from the starting structure too where the guess goes far. A few collinear magnetic orders are tried wherever a moment survives, and the relaxation keeps the starting symmetry unless such an order lowers it. All this is at 0 K, for perfectly ordered crystals, without zero-point energy, spin–orbit coupling or a Hubbard U. VASP gives the energies, forces and stresses, and our own optimiser moves the atoms and the cell, with the stress corrected for the finite cutoff.", "caveats": ["Spin–orbit coupling, which is left out, may narrow this gap. In our tests on 186 insulators with lead, pooled over methods from PBE and r²SCAN to hybrids and G₀W₀, it took 0.3 eV off the gap in the median, and up to 1.4."]}, "values": {"volume_Å3_per_atom": 14.88, "density_g_per_cm3": 6.77, "formation_energy_eV_per_atom": -2.626, "band_gap_eV": 2.09, "least_direct_gap_eV": 2.89, "magnetic_order": "none"}, "structure": {"cell": {"a": 3.888, "c": 4.919}, "sites": [["Pb", "1a", 0, 0, 0], ["Ti", "1b", 0.5, 0.5, 0.4424], ["O", "1b", 0.5, 0.5, 0.8006], ["O", "2c", 0.5, 0, 0.3314]], "relaxed_in": "vdW-DF2", "starting_structure": "a measured one from the Crystallography Open Database", "before_relaxation": {"space_group": "P4mm", "cell": {"a": 3.899, "c": 4.15}, "sites": [["Pb", "1a", 0, 0, 0], ["Ti", "1b", 0.5, 0.5, 0.4618], ["O", "1b", 0.5, 0.5, 0.887], ["O", "2c", 0.5, 0, 0.385]]}}, "measured": ["Measured at 298 K: a = 3.899 Å and c = 4.150 Å (Yoshiasa et al., Acta Crystallographica B, 2016; COD 2107521). The relaxed volume is 17.9% larger. In the measured cell, the relaxed fractional coordinates put every atom within 0.19 Å of its measured place."], "notes_on_the_results": {"notes": ["Relaxed PbTiO₃: space group P4mm, 5 atoms in the primitive cell, 14.88 Å³ per atom, 6.77 g/cm³", "Neighbours: Pb has 8 O (4 at 2.54 and 4 at 2.92 Å). Ti has 5 O (1 at 1.76 and 4 at 2.02 Å) [TiO₅ square pyramid]. O1 has 1 Ti at 1.76 Å and 4 Pb at 2.92 Å. O2 has 2 Ti at 2.02 Å (149° apart) and 2 Pb at 2.54 Å. The shortest Pb–Ti distance is 3.51 Å, Pb–Pb 3.89 Å and Ti–Ti 3.89 Å.", "The strongest bonds, judged by their lengths, form layers, but the longer bonds between those, of which the shortest is Pb–O at 2.92 Å, add up to enough for the network to count as three-dimensional. They wouldn't if all were about 0.1 Å longer, so calling it three-dimensional says little about how firmly the layers hold.", "Formation energy: −2.626 eV per atom, from fcc Pb (space group Fm-3m), hcp Ti (space group P6_3/mmc) and O₂ molecules.", "Magnetism: no moments survive from a start with parallel spins.", "Band gap (vdW-DF2): 2.09 eV, indirect, from X to Z. The least direct gap is 2.89 eV, at X. Spin–orbit coupling, which is left out, may narrow this gap. In our tests on 186 insulators with lead, pooled over methods from PBE and r²SCAN to hybrids and G₀W₀, it took 0.3 eV off the gap in the median, and up to 1.4."]}, "run_times": {"this_calculation": ["VASP, vdW-DF2 single point (5 atoms, 64 k-points, spin-polarised, light settings): 36 s on 16 vCPUs (Intel Xeon).", "The learned potential PET-OMat, finite-difference Hessian to precondition DFT's relaxation, 3 runs (5 atoms): 9 to 10 s each on 4 vCPUs (AMD EPYC), summing to 28 s.", "VASP, vdW-DF2 relaxation, 3 runs (5 atoms): from 52 s (64 k-points, 3 steps) to 2.0 min (256 k-points, 3 steps) on 16 vCPUs, summing to 4.3 min.", "VASP, vdW-DF2 single point with band energies (5 atoms, 108 k-points, bands at 113 k-points): 66 s on 16 vCPUs (AMD EPYC).", "Together these used 98 vCPU-minutes."]}}